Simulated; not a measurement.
{"series": "Displacing an atom A, bonded to 4 X, in crystals AX of the zinc blende structure, with the kick's direction fixed (about 3° off [1 1 0], 38° from pointing at a bonded neighbour)", "what_changes": "the crystal", "about": "These values are gathered from the members' own records, and the series may have further members that aren't given here. A pair of members is compared in the methods that have both. The methods disagree on it if two put it in opposite orders, each by more than any stated margin, and it's otherwise too close to tell if one is within that margin. Signs are counted likewise. A percentage is null where the mean size is within the margin. Agreement between methods doesn't show that they're right.", "quantities": [{"quantity": "the threshold displacement energy for any lasting damage, in eV", "methods_and_checks": ["Molecular dynamics in r²SCAN, in VASP, from rest, in cells of about 140 to 200 atoms. The damage may be among any of the crystal's elements, and not only the struck one. In tetrahedral semiconductors this method passed its check against measurements. It sets r²SCAN's least threshold for a vacancy and an interstitial, over 10 to 16 directions, against one study's least threshold for each atom, as measured by irradiation with electrons: Si in Si, 10.4 against 12.9 eV (−19%, Loferski and Rappaport, Phys. Rev. 111, 432 (1958)); Ge in Ge, 9.52 against 14.5 eV (−34%, Loferski and Rappaport, Phys. Rev. 111, 432 (1958)); C in diamond, 31.1 against 35 eV (−11%, Phys. Rev. B 14, 3690 (1976)); C in SiC (3C), 18 against 21 eV (−14%, Limoge, C. R. Physique 9, 370 (2008)); As in GaAs, 10.4 against 10 eV (+4%, Barry et al., IEEE Trans. Nucl. Sci. 37, 1726 (1990)); P in InP, 10.4 against 8 eV (+30%, Massarani and Bourgoin, Phys. Rev. B 34, 2470 (1986)); Ga in GaN, 23.7 against 19 eV (+25%, IEEE Trans. Nucl. Sci. (2002)). The median error is 19%, against a pass mark of 25%. Of the 13 pairs whose measured values differ by a factor of 1.5 or more, 11 are in the right order, against a mark of 80%, and the error in their log ratios is 32% of those ratios' size, against a mark of 50%. Our rule for an empty site was changed after InP's first results had been seen. That is 7 of the 14 atoms that were planned, and the rest were left out for their cost and their little use in chips. Indium in InP wasn't among them, as its two measurements disagree (3 to 4 eV, and 6.7), but our 10.4 eV is at least 55% over both, and with 6.7 the pairs' order would just miss its mark. Our damage may be among any element and has to last only a picosecond or less, whereas a measurement is put down to one element, and sees only defects that last far longer."], "members": [{"member": "Al in AlAs", "r²SCAN": 11.4}, {"member": "Al in AlSb", "note": "The damage at 11.9 eV lies in a narrow window, since the next stronger kick that was tried, 14.3 eV, left none.", "r²SCAN": 11.4}, {"member": "B in BN", "note": "The site that is emptied is one of N. In this direction the damage was watched three times as long as in others, since that of one kick had healed, or seemed to change, after the usual time.", "r²SCAN": 84.8}, {"member": "Ga in GaP", "r²SCAN": 13.7}, {"member": "Ga in GaSb", "r²SCAN": 7.93}, {"member": "In in InP", "note": "At 24.8 eV the atoms were still rearranging when the time ran out.", "r²SCAN": 23.7}, {"member": "Si in SiGe", "note": "This ordered crystal stands in for the alloy in chips, which is random.", "r²SCAN": 19.7}]}, {"quantity": "the threshold displacement energy for a vacancy and an interstitial, in eV", "methods_and_checks": ["Molecular dynamics in r²SCAN, in VASP, from rest, in cells of about 140 to 200 atoms. The damage may be among any of the crystal's elements, and not only the struck one. In tetrahedral semiconductors this method passed its check against measurements. It sets r²SCAN's least threshold for a vacancy and an interstitial, over 10 to 16 directions, against one study's least threshold for each atom, as measured by irradiation with electrons: Si in Si, 10.4 against 12.9 eV (−19%, Loferski and Rappaport, Phys. Rev. 111, 432 (1958)); Ge in Ge, 9.52 against 14.5 eV (−34%, Loferski and Rappaport, Phys. Rev. 111, 432 (1958)); C in diamond, 31.1 against 35 eV (−11%, Phys. Rev. B 14, 3690 (1976)); C in SiC (3C), 18 against 21 eV (−14%, Limoge, C. R. Physique 9, 370 (2008)); As in GaAs, 10.4 against 10 eV (+4%, Barry et al., IEEE Trans. Nucl. Sci. 37, 1726 (1990)); P in InP, 10.4 against 8 eV (+30%, Massarani and Bourgoin, Phys. Rev. B 34, 2470 (1986)); Ga in GaN, 23.7 against 19 eV (+25%, IEEE Trans. Nucl. Sci. (2002)). The median error is 19%, against a pass mark of 25%. Of the 13 pairs whose measured values differ by a factor of 1.5 or more, 11 are in the right order, against a mark of 80%, and the error in their log ratios is 32% of those ratios' size, against a mark of 50%. Our rule for an empty site was changed after InP's first results had been seen. That is 7 of the 14 atoms that were planned, and the rest were left out for their cost and their little use in chips. Indium in InP wasn't among them, as its two measurements disagree (3 to 4 eV, and 6.7), but our 10.4 eV is at least 55% over both, and with 6.7 the pairs' order would just miss its mark. Our damage may be among any element and has to last only a picosecond or less, whereas a measurement is put down to one element, and sees only defects that last far longer."], "members": [{"member": "Al in AlAs", "r²SCAN": 11.4}, {"member": "Al in AlSb", "note": "The damage at 11.9 eV lies in a narrow window, since the next stronger kick that was tried, 14.3 eV, left none.", "r²SCAN": 23.7}, {"member": "B in BN", "note": "The site that is emptied is one of N. In this direction the damage was watched three times as long as in others, since that of one kick had healed, or seemed to change, after the usual time.", "r²SCAN": 84.8}, {"member": "Ga in GaP", "r²SCAN": 13.7}, {"member": "Ga in GaSb", "r²SCAN": 7.93}, {"member": "In in InP", "note": "At 24.8 eV the atoms were still rearranging when the time ran out.", "r²SCAN": 23.7}, {"member": "Si in SiGe", "note": "This ordered crystal stands in for the alloy in chips, which is random.", "r²SCAN": 19.7}]}, {"quantity": "the energy stored in the relaxed damage that the weakest damaging kick leaves, in eV", "methods_and_checks": ["Single points in VASP, without spin, on the damage that r²SCAN's molecular dynamics left, relaxed in r²SCAN. The members' damage may be of different kinds. These energies haven't been checked against measurements."], "members": [{"member": "Al in AlAs", "r²SCAN": 5.43, "PBEsol": 4.61, "RPBE": 4.7, "HSE06": 5.48}, {"member": "Al in AlSb", "note": "The damage at 11.9 eV lies in a narrow window, since the next stronger kick that was tried, 14.3 eV, left none.", "r²SCAN": 2.58, "PBEsol": 2.24, "RPBE": 2.25, "HSE06": 2.66}, {"member": "B in BN", "note": "The site that is emptied is one of N. In this direction the damage was watched three times as long as in others, since that of one kick had healed, or seemed to change, after the usual time.", "r²SCAN": 14.63, "PBEsol": 13.95, "RPBE": 14.36, "HSE06": 14.51}, {"member": "Ga in GaP", "r²SCAN": 6.43, "PBEsol": 5.57, "RPBE": 5.65, "HSE06": 6.54}, {"member": "Ga in GaSb", "r²SCAN": 4.07, "PBEsol": 3.16, "RPBE": 3.13, "HSE06": 4.65}, {"member": "In in InP", "note": "At 24.8 eV the atoms were still rearranging when the time ran out.", "r²SCAN": 8.84, "PBEsol": 7.78, "RPBE": 8.0, "HSE06": 8.97}, {"member": "Si in SiGe", "note": "This ordered crystal stands in for the alloy in chips, which is random.", "r²SCAN": 6.88, "PBEsol": 5.36, "RPBE": 5.48, "HSE06": 7.07}], "agreement": {"margin": 0.2, "all methods": {"on_each_member's_sign": {"agree": 7, "disagree": 0}, "on_each_pair's_order": {"agree": 20, "disagree": 1}}, "PBEsol against r²SCAN": {"on_each_member's_sign": {"agree": 7, "disagree": 0}, "on_each_pair's_order": {"agree": 20, "disagree": 1}, "mean_difference": -0.884, "mean_absolute_difference_as_percent_of_the_mean_size": 12.7, "mean_absolute_difference_in_changes_between_members_as_percent_of_their_mean_size": 9.3}, "RPBE against r²SCAN": {"on_each_member's_sign": {"agree": 7, "disagree": 0}, "on_each_pair's_order": {"agree": 20, "disagree": 0, "too_close_to_tell": 1}, "mean_difference": -0.756, "mean_absolute_difference_as_percent_of_the_mean_size": 10.8, "mean_absolute_difference_in_changes_between_members_as_percent_of_their_mean_size": 10.0}, "HSE06 against r²SCAN": {"on_each_member's_sign": {"agree": 7, "disagree": 0}, "on_each_pair's_order": {"agree": 21, "disagree": 0}, "mean_difference": 0.146, "mean_absolute_difference_as_percent_of_the_mean_size": 2.6, "mean_absolute_difference_in_changes_between_members_as_percent_of_their_mean_size": 5.2}}}]}